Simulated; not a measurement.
{"formula": "HoTi2Ga4", "space_group": "I4/mmm", "property": "magnetic ordering temperature, exchange couplings and magnons", "method": {"name": "r²SCAN linear response, with a classical Monte Carlo", "program": "Our DFT code and UppASD 6.0.2"}, "notes": ["The spins are turned slightly, with all the electrons free to relax, and the energy is mapped on E = −Σ J e·e over pairs of unit vectors, so a positive J favours parallel spins.", "The model leaves out anisotropy, which can hold a collinear order against a small gain.", "The Curie–Weiss temperature is much rougher than an ordering temperature, and can have the wrong sign where couplings compete.", "A coupling's neighbours are the number of such pairs that an atom of its first site has, on average.", "The remaining notes are on the crystal's structure and ground state.", "Ho is calculated as trivalent, with its 4f electrons held in the core, so their moment and levels are left out. Its PAW file is pslibrary's, regenerated with an added f projector that was set by agreement with VASP.", "r²SCAN can give a metal moments that are too large, or that the real one lacks, and can choose the wrong order."], "caution": "Some of these results are doubtful; see the notes after them.", "structure": {"cell": {"a": 6.659, "c": 5.534}, "sites": [["Ho", "2a", 0, 0, 0], ["Ti", "4d", 0, 0.5, 0.25], ["Ga", "8h", 0.3053, 0.3053, 0]], "relaxed_in": "r²SCAN", "starting_structure": "a calculated one from the Materials Project"}, "values": {"neel_temperature_without_4f_moments_K": null, "mean_field_temperature_without_4f_moments_K": null, "curie_weiss_temperature_without_4f_moments_K": 279, "model_keeps_the_order": false, "magnon_bandwidth_meV": null, "mean_spins_with_what_they_induce_μB": {"Ti": 0.9}, "chief_couplings": [{"pair": "Ti–Ti", "distance_Å": 2.77, "neighbours": 2, "spins": "parallel", "J_meV": 37.5}, {"pair": "Ti–Ti", "distance_Å": 4.71, "neighbours": 4, "spins": "opposed", "J_meV": 2.4}, {"pair": "Ti–Ti", "distance_Å": 5.46, "neighbours": 8, "spins": "opposed", "J_meV": -2.1}, {"pair": "Ti–Ti", "distance_Å": 5.53, "neighbours": 2, "spins": "parallel", "J_meV": 2.0}, {"pair": "Ti–Ti", "distance_Å": 7.21, "neighbours": 4, "spins": "parallel", "J_meV": -1.7}, {"pair": "Ti–Ti", "distance_Å": 7.21, "neighbours": 4, "spins": "parallel", "J_meV": 0.5}, {"pair": "Ti–Ti", "distance_Å": 8.3, "neighbours": 2, "spins": "parallel", "J_meV": -2.4}]}, "measured": ["The measured magnetic order of its Ho atoms is ferromagnetic, by neutron diffraction (Saad et al., 2018). The calculation holds the 4f electrons of Ho in the core, and so leaves out their moments.", "A real order can be non-collinear, or repeat over a longer distance than any of the few arrangements that are calculated."], "ground_state": {"method": "r²SCAN", "program": "our DFT code", "energy_above_hull_meV_per_atom": 13, "magnetic_order_without_4f_moments": "antiferromagnetic"}, "notes_on_the_results": {"notes": ["In this calculation it is a metal. The 4f spins of Ho are left out, since those electrons are held in the core. So these results are for the other spins alone. In the real crystal the 4f spins couple to those, which can change the order, its temperature and its magnons, most where the other spins' own couplings are weak.", "All of one atom's couplings add up to: Ti +81.8 meV. In such a sum each counts as positive where it favours this order. The model fades them out between 12 and 24 Å, and each sum is of the faded ones, though the chief couplings are given whole. In the model, parallel spins lie 4.9 meV per spin above this order, with the structure held.", "Cooled in UppASD, the model ends in a spiral or canted state, 0.56 meV per spin below this order. That gain is 1.3% of the cooled state's energy. In that state the Ti–Ti pairs at 5.46 Å that are opposed in this order have a mean cosine of 0.00, and the Ti–Ti pairs at 7.21 Å that are parallel in this order have a mean cosine of −1.00.", "In a classical Monte Carlo (UppASD) the cooled state orders at 123 K, against 321 K in mean field. Since that state isn't the collinear order that was calculated, neither of its temperatures is given as a value. Couplings from small turns may not hold so far from the calculated order, so they suggest only that turning some spins would lower it. Moments this small change their size as they turn, which the model leaves out, so the temperatures may be wrong by a factor of two or more.", "The response is on a k-mesh of 432 points, with a smearing of 0.1 eV.", "A metal's distant couplings converge slowly. In our test on 142 metals of up to 16 atoms, by the force theorem, a k-mesh 1.5 times as fine, with the couplings faded out by 36 Å, changed the mean-field temperature by a median 1%. It changed those stiffnesses and magnon speeds that we would give as values by a median 3%, and one in ten by over 14%, and it reversed the order's stability against small turns in 9 of the metals."]}, "run_times": {"this_property": ["Our DFT code, r²SCAN single point (14 atoms, 72 k-points, spin-polarised, light settings): 16 s on 4 vCPUs (AMD EPYC).", "Our DFT code, r²SCAN single point with exchange couplings (14 atoms, 432 k-points, spin-polarised): 4.7 min on 16 vCPUs (Intel Xeon).", "UppASD, classical Heisenberg Monte Carlo temperature scan with the model's ground state (4 spins and 1,872 couplings per cell, supercells of some thousands of spins): 10 min on 2 vCPUs (AMD EPYC).", "Together these used 96 vCPU-minutes."]}}